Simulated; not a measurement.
{"formula": "CdSbO2I", "space_group": "P2_1/m", "property": "orbital make-up of the electronic states", "method": {"name": "r²SCAN, with Löwdin's projections of the states", "program": "our DFT code", "known_error": "In our tests on 61 crystals, our DFT code and VASP agreed within 0.05 eV on a centre and 1 point on a share nine times in ten, but another choice of orbitals often changes a share by 10 to 60% of itself, and typically moves a centre by 0.1 eV, or by 0.3 for an early metal's d and 0.7 for a metal's p."}, "notes": ["Our DFT code projects the states on free atoms' orbitals, made orthogonal by Löwdin's method, and our own script averages over energy, so counts and shares are approximate.", "A shell's centre is the mean energy of the middle 80% of its filled states, over all its element's atoms, and its marks are the means around their 10% and 90% points. Its count includes its share of the bonds, so a formally empty shell has one too.", "What a shell has below the lowest energy that is counted, as in the 2s bands of N, O and F, is left out, so its count can be short.", "In our tests against measurement (in arXiv:1505.05245 and arXiv:2007.11150), r²SCAN put the d states of Zn and Cd 1.6 to 3.2 eV too high.", "Energies are from the valence-band top, and states are counted down to −12 eV, or −17 for Cd 4d and Sb 5s. A shell may have gaps between its marks, so its centre is a mean and needn't be a level. Weight in a distant band can pull a mark far out, and the centre too.", "The shares of the highest filled and the lowest empty state are means over any states that are degenerate with them. Those within 0.3 eV can differ, since a flatter band nearby can outweigh that state.", "These states are calculated without spin–orbit coupling, which would split I 5p and Sb 5p.", "The remaining notes are on the crystal's structure and ground state.", "The gap of an oxide of Zn, Cd, In or tetravalent Sn in r²SCAN is often half the real one."], "caution": "Some of these results are doubtful; see the notes after them.", "structure": {"cell": {"a": 6.965, "b": 4.032, "c": 7.73, "beta": 104.08}, "sites": [["Cd", "2e", 0.1733, 0.25, 0.4324], ["Sb", "2e", 0.1432, 0.25, 0.9017], ["O", "2e", 0.9706, 0.25, 0.0883], ["O", "2e", 0.9746, 0.25, 0.6506], ["I", "2e", 0.5451, 0.25, 0.2969]], "relaxed_in": "r²SCAN", "starting_structure": "a calculated one, made by putting other elements into a structure from the Materials Project or the Crystallography Open Database and relaxing it with the learned potential PET-OMat"}, "values": {"filled_shells": {"Cd 4d": {"electrons_per_atom": 10.0, "centre_eV": -8.16, "lower_mark_eV": -8.5, "upper_mark_eV": -7.5}, "Sb 5s": {"electrons_per_atom": 1.6, "centre_eV": -6.83, "lower_mark_eV": -9.9, "upper_mark_eV": -0.9}, "Sb 5p": {"electrons_per_atom": 1.6, "centre_eV": -4.18, "lower_mark_eV": -6.5, "upper_mark_eV": -1.3}, "O 2p": {"electrons_per_atom": 5.1, "centre_eV": -3.93, "lower_mark_eV": -7.6, "upper_mark_eV": -1.9}, "I 5p": {"electrons_per_atom": 5.5, "centre_eV": -2.19, "lower_mark_eV": -4.3, "upper_mark_eV": -0.8}}, "shares_within_0.3_eV_of_the_valence_band_top_percent": {"I 5p": 39, "O 2p": 29, "Sb 5s": 20, "Sb 5p": 7, "the rest": 3}, "shares_within_0.3_eV_of_the_conduction_band_bottom_percent": {"Sb 5p": 18, "O 2p": 13, "I 5p": 8, "Sb 5s": 1, "the rest": 60}, "shares_of_the_highest_filled_state_percent": {"I 5p": 39, "O 2p": 30, "Sb 5s": 22, "Sb 5p": 5, "the rest": 3}, "shares_of_the_lowest_empty_state_percent": {"Sb 5p": 19, "O 2p": 16, "I 5p": 4, "Sb 5s": 1, "the rest": 59}}, "ground_state": {"method": "r²SCAN", "program": "our DFT code", "energy_above_hull_meV_per_atom": 15, "magnetic_order": "none"}, "notes_on_the_results": {"notes": ["The rest of the states lies in shells that aren't named, such as most elements' outer s, or in no orbital, as between the atoms. At the conduction-band bottom it is so large that the named shells are a poor description. Most metals' empty p shells aren't projected on, so their neighbours' counts and shares take in part of that weight."]}, "run_times": {"this_property": ["Our DFT code, r²SCAN single point with density of states (10 atoms, 96 k-points, 896-point k-mesh for the density of states): 39 s on 16 vCPUs (Intel Xeon)."]}}